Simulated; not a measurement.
{"formula": "Fe3Ni12Al", "space_group": "P4/mmm", "property": "electric field gradients and quadrupole couplings", "method": {"name": "r²SCAN", "program": "our DFT code", "known_error": "In our tests on 74 crystals, none a known magnet or with a U, 83 quadrupole couplings lay typically 10% from the measured ones, but small ones can be far off, and in four salts with nearly degenerate d orbitals Fe's Mössbauer splittings were mostly 1.6 to 3 times too large."}, "notes": ["The gradients are for atoms at rest. Vzz is the tensor's principal value of largest size. A coupling is the size of eQVzz/h, for the isotope's tabulated quadrupole moment Q (Stone, IAEA, INDC(NDS)-0833, 2021). A site's number counts its element's sites in the structure's order.", "The gradients are those of the magnetic state, whose order, uneven filling of the orbitals or slight distortion can give a site a gradient or an asymmetry that the structure's symmetry forbids. Where it makes a site's atoms differ, the largest is given. An NQR line leaves out the hyperfine field of that order, which would split it.", "The remaining notes are on the crystal's structure and ground state.", "r²SCAN can give a metal moments that are too large, or that the real one lacks, and can choose the wrong order."], "caution": "Some of these results are doubtful; see the notes after them.", "values": {"sites": {"Fe1": {"Vzz_1e21_V_per_m2": null}, "Fe2": {"Vzz_1e21_V_per_m2": 0.38, "asymmetry": 0.0}, "Ni1": {"Vzz_1e21_V_per_m2": 0.94, "asymmetry": 0.0, "isotope": "61Ni", "quadrupole_coupling_size_MHz": 3.68, "highest_NQR_line_MHz": 1.84}, "Ni2": {"Vzz_1e21_V_per_m2": -1.06, "asymmetry": 0.0, "isotope": "61Ni", "quadrupole_coupling_size_MHz": 4.16, "highest_NQR_line_MHz": 2.08}, "Ni3": {"Vzz_1e21_V_per_m2": 0.71, "asymmetry": 0.0, "isotope": "61Ni", "quadrupole_coupling_size_MHz": 2.77, "highest_NQR_line_MHz": 1.39}, "Ni4": {"Vzz_1e21_V_per_m2": 0.99, "asymmetry": 0.14, "isotope": "61Ni", "quadrupole_coupling_size_MHz": 3.87, "highest_NQR_line_MHz": 1.94}, "Ni5": {"Vzz_1e21_V_per_m2": -0.22, "asymmetry": 0.43, "isotope": "61Ni", "quadrupole_coupling_size_MHz": 0.865, "highest_NQR_line_MHz": 0.445}, "Al": {"Vzz_1e21_V_per_m2": -0.06, "asymmetry": 0.0, "Vzz_axis": "along c", "isotope": "27Al", "quadrupole_coupling_size_MHz": 0.196, "highest_NQR_line_MHz": 0.059}}}, "structure": {"cell": {"a": 3.518, "c": 14.064}, "sites": [["Fe", "1a", 0, 0, 0], ["Fe", "2g", 0, 0, 0.2502], ["Ni", "1c", 0.5, 0.5, 0], ["Ni", "1d", 0.5, 0.5, 0.5], ["Ni", "2h", 0.5, 0.5, 0.2492], ["Ni", "4i", 0, 0.5, 0.1247], ["Ni", "4i", 0, 0.5, 0.373], ["Al", "1b", 0, 0, 0.5]], "relaxed_in": "r²SCAN", "starting_structure": "a calculated one from the Alexandria database"}, "ground_state": {"method": "r²SCAN", "program": "our DFT code", "energy_above_hull_meV_per_atom": 0, "magnetic_order": "ferromagnetic"}, "notes_on_the_results": {"notes": ["In 10²¹ V/m², Vzz comes out as −0.06 (asymmetry 0.00) at Fe1. That isn't given as a value, since it changes much with the k-points.", "At Al, a coarser mesh of k-points changes the gradient by 13%.", "By Löwdin's projections, Al's p orbital along the axis of Vzz holds 0.93 electrons, and the two across it 0.87 each on average. These counts move charge from anions to cations, so they compare only between sites with like neighbours, and to about 0.03 electron. In our tests an imbalance of under 0.2 electron followed the gradient poorly.", "The gradient at Ni1, Ni2, Ni3, Ni4 and Ni5 is less sure than the known error says. In our repeats of gradients over 0.3 × 10²¹ V/m² that passed our other checks, our DFT code's and VASP's sizes differed by over a quarter at 17 of 48 sites of Ni and 12 of 44 of Ir, against 4% of all others.", "At Fe2, Ni1, Ni2, Ni3, Ni4 and Ni5, a coarser mesh of k-points may change the gradient by up to a quarter, or by 0.04 × 10²¹ V/m² where it is small."]}, "run_times": {"this_property": ["Our DFT code, r²SCAN single point with electric field gradients, 2 runs (16 atoms, spin-polarised): 48 s (512 k-points) and 1.8 min (1,014 k-points) on 16 vCPUs.", "Our DFT code, r²SCAN single point (16 atoms, 1,176 k-points, spin-polarised): 87 s on 16 vCPUs (AMD EPYC).", "Together these used 65 vCPU-minutes."]}}